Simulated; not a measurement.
{"fragment": "Ni(PF3)2", "formula": "NiP2F6", "face": "NiAl(100)", "about": "Part of a network of reactions for the thermal atomic layer deposition of NiAl on itself. The slab was cut from the crystal at rev-vdW-DF2's lattice (a = 2.881 Å), and is 8.6 Å thick, with its lowest 57% of atoms held and Al outermost. In rev-vdW-DF2 its surface energy is 26% above that of the lowest face that was tried, (110), at chemical potentials midway between those of the film's equilibria with its two neighbouring solids. In rev-vdW-DF2's tests of this slab with Cl, CO and an adatom, a finer k-mesh than the energies' moved an energy of adsorption by up to 0.02 eV (1.4%), a wider cell (where the site was the same) by 0.007 eV (0.4%), and more held layers by 0.03 eV (1.9%), where the percentages are of those energies' mean size.", "method": "Plane-wave PAW DFT. rev-vdW-DF2 made the structures and vibrations, from starts that learned potentials proposed, and r²SCAN+rVV10, optB88-vdW and RPBE are single points on those structures. optB88-vdW is close kin to rev-vdW-DF2, so their agreement shows little, and RPBE has no dispersion, so it binds large fragments too weakly. A star marks what is adsorbed. Each fragment is alone in its cell on a clean face, where a film that grows is crowded and rough. Energies are electronic, with no zero-point energy unless they say so. The slab is Al48Ni36, with its lowest 48 atoms held, in a cell of 1.00 nm² by 25 Å, with a dipole correction. Its k-mesh is 2×2 shifted for structures and 3×3 shifted for energies, which are extrapolated from a Gaussian smearing of 0.2 eV. Each energy had a search for lower electronic states. rev-vdW-DF2's also tested for a magnet, and the other methods have spin only where it found one. Free molecules and solids were relaxed in rev-vdW-DF2 too, in cells and meshes of their own, and each method has one cutoff for them and the slab. Atoms count as bonded within 1.22 times the sum of their covalent radii plus 0.1 Å, and hollows of different stacking aren't told apart. Wavenumbers are with the slab held still, so by the reduced mass the stretch of a bond to one of its atoms is too low, by up to about half where that atom is much the lighter.", "search": "The learned potential PET-MAD relaxed 112 starts, which were made by docking it at random sites. It then tried 96 changes to the lowest. Another learned potential relaxed 144 more starts. DFT relaxed 5 of the proposed structures.", "known_errors": ["Against 9 binding energies of H, O and small molecules on Ru, Rh and Ir, derived from measurements, the mean absolute error was 0.33 eV (29% of the mean size) in rev-vdW-DF2, 0.49 (43%) in r²SCAN+rVV10, 0.33 (29%) in optB88-vdW and 0.29 (25%) in RPBE. In rev-vdW-DF2, all of them were too strong. RPBE's error is mostly that of NH₃ and two alkanes, which it binds too weakly or not at all. In rev-vdW-DF2, 7 differences between them of over 0.2 eV (0.61 on average) were 25% off, and 100% had the right sign. So rev-vdW-DF2 missed our pass mark (0.2 eV and 25%, with differences under 50% off and 85% right in sign). Trends between faces are barely tested. No measured case had a halogen, a precursor or a large ligand, or was on Mo or a compound.", "In all 26 whole reactions that were checked against tabulated enthalpies (of metal halides, carbonyls and RuO₄), all four methods put the way from the gaseous precursor to the film too far uphill, by a mean 1.6 to 1.9 eV a molecule (47% to 57% of the mean size). Their spread doesn't show this error, and how it's shared among the steps is unknown.", "A random 75 early fragments were searched again, about three times as hard and from another seed. In rev-vdW-DF2 that found a state over 0.1 eV lower (3% of a mean formation energy) in 6 of them, by at most 0.8 eV. The larger ones among them had had about 50 to 65 starts on PET-MAD, where later ones have 112."], "first_starts_that_became_something_else_on_PET-MAD": {"Ni(PF2)(PF3)* + F*": 27, "Ni(PF)(PF3)* + 2 F*": 15, "Ni(PF2)(PF)* + 3 F*": 15, "Ni(PF2)2* + 2 F*": 11, "others": 19}, "formation_energy_eV": {"reaction": "Ni(solid) + 6 HF(g) + 2 PH3(g) → Ni(PF3)2* + 6 H2(g)", "rev-vdW-DF2": -5.97, "r²SCAN+rVV10": -6.57, "optB88-vdW": -6.26, "RPBE": -4.3, "range": "2.27 eV, 39% of their mean size (0.60 eV without RPBE)", "signs": "agree"}, "in_rev-vdW-DF2": {"bonded": "Ni to 4 Al and 1 Ni", "bonds_to_the_slab_Å": {"Ni1–Al(s)": [2.47, 2.47, 2.47, 2.47], "Ni1–Ni(s)": [2.77]}, "own_bonds_Å": {"Ni1–P3": 2.08, "F2–P3": 1.59, "P3–F4": 1.58, "P3–F5": 1.58, "Ni1–P7": 2.08, "F6–P7": 1.59, "P7–F8": 1.6, "P7–F9": 1.58}, "bader_charge_e": -1.71, "bader_charges_e": {"Ni1": -1.36, "F2": -0.83, "P3": 2.25, "F4": -0.79, "F5": -0.79, "F6": -0.79, "P7": 2.24, "F8": -0.83, "F9": -0.79}, "work_function_eV": {"clean": 4.22, "with_it": 4.8}, "d_band_centre_of_the_bonded_atoms_when_clean_eV": -1.98, "largest_move_of_a_slab_atom_Å": 0.14, "wavenumbers_cm-1": "17 29 31 48 49 88 110 114 144 172 185 213 240 297 314 337 343 345 363 489 498 763 774 775 794 810 836", "structure_Å": "Ni1 0.00 0.00 1.44; F2 -2.63 1.65 2.62; P3 -1.25 0.88 2.85; F4 -1.79 -0.09 3.99; F5 -0.61 1.96 3.81; F6 1.79 0.08 3.98; P7 1.25 -0.88 2.84; F8 2.63 -1.66 2.61; F9 0.61 -1.96 3.80; Ni(s) 0.00 0.00 -1.34; Al(s) 1.98 0.48 0.05; Al(s) -1.99 -0.47 0.05; Al(s) 0.33 -2.01 0.04; Al(s) -0.33 2.02 0.04"}, "run_times": ["a search for a fragment's poses with the learned potential PET-MAD (93 atoms): 1,231 s on 16 vCPUs (Intel Xeon).", "relaxations with a learned potential, and not DFT (93 atoms): 33 s on one shared H100.", "rev-vdW-DF2 relaxation of a slab, 6 runs (84 to 93 atoms): 53 to 266 s each on 16 vCPUs (AMD EPYC, Intel Xeon).", "rev-vdW-DF2 single point on a slab, with a search for lower electronic states, 3 runs (84 to 93 atoms): 25 to 516 s each on 16 vCPUs (AMD EPYC, Intel Xeon).", "r²SCAN+rVV10 single point on a slab, with a search for lower electronic states, 2 runs (84 to 93 atoms): 214 to 487 s each on 16 vCPUs (Intel Xeon).", "optB88-vdW single point on a slab, with a search for lower electronic states, 2 runs (84 to 93 atoms): 37 to 43 s each on 16 vCPUs (AMD EPYC).", "RPBE single point on a slab, with a search for lower electronic states, 2 runs (84 to 93 atoms): 42 to 58 s each on 16 vCPUs (AMD EPYC, Intel Xeon).", "rev-vdW-DF2 force constants of an adsorbate by finite differences in the DFT code, 2 runs (93 atoms): 1,162 to 1,260 s each on 16 vCPUs (Intel Xeon)."]}